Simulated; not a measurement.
{"formula": "Ca2AuZn4Ge3", "space_group": "P-4m2", "property": "orbital make-up of the electronic states", "method": {"name": "r²SCAN, with Löwdin's projections of the states", "program": "our DFT code", "known_error": "In our tests on 61 crystals, our DFT code and VASP agreed within 0.05 eV on a centre and 1 point on a share nine times in ten, but another choice of orbitals often changes a share by 10 to 60% of itself, and typically moves a centre by 0.1 eV, or by 0.3 for an early metal's d and 0.7 for a metal's p."}, "notes": ["Our DFT code projects the states on free atoms' orbitals, made orthogonal by Löwdin's method, and our own script averages over energy, so counts and shares are approximate.", "A shell's centre is the mean energy of the middle 80% of its filled states, over all its element's atoms, and its marks are the means around their 10% and 90% points. Its count includes its share of the bonds, so a formally empty shell has one too.", "In our tests against measurement (in arXiv:1505.05245 and arXiv:2007.11150), r²SCAN put the d states of Zn and Cd 1.6 to 3.2 eV too high.", "Energies are from the Fermi level, and states are counted down to −12 eV, or −17 for Zn 3d, Ge 4s and Ge 4p. A shell may have gaps between its marks, so its centre is a mean and needn't be a level. Weight in a distant band can pull a mark far out, and the centre too.", "Densities of states are of both spins, and are converged to about 5%, except beside narrow peaks and in dips. Those at the Fermi level are averaged over about 0.1 eV, so beside a steep edge they take in its tail.", "The rest of the states lies in shells that aren't named, such as most elements' outer s, or in no orbital, as between the atoms. Most metals' empty p shells aren't projected on, so their neighbours' counts and shares take in part of that weight.", "The empty d shell of Ca is projected on for the shares, and not for the counts.", "The d shell of Ca is wide enough to take in part of the neighbours' states, so its weight at the Fermi level can be too high.", "These states are calculated without spin–orbit coupling, which would split Au 5d."], "values": {"filled_shells": {"Au 5d": {"electrons_per_atom": 9.7, "centre_eV": -4.95, "lower_mark_eV": -6.7, "upper_mark_eV": -3.5}, "Zn 3d": {"electrons_per_atom": 10.0, "centre_eV": -7.78, "lower_mark_eV": -8.0, "upper_mark_eV": -7.4}, "Ge 4s": {"electrons_per_atom": 1.7, "centre_eV": -8.85, "lower_mark_eV": -10.7, "upper_mark_eV": -3.6}, "Ge 4p": {"electrons_per_atom": 4.0, "centre_eV": -3.01, "lower_mark_eV": -6.6, "upper_mark_eV": -0.8}}, "states_at_the_fermi_level_per_eV_per_atom": 0.23, "mean_states_per_eV_per_atom_in_ranges_from_the_fermi_level": {"−1.5 to 0 eV": 0.33, "−0.3 to 0 eV": 0.22, "0 to 0.3 eV": 0.25, "0 to 1.5 eV": 0.2}, "shares_at_the_fermi_level_percent": {"Ge 4p": 41, "Ca 3d": 21, "Au 5d": 3, "Ge 4s": 2, "Zn 3d": 2, "the rest": 31}, "states_at_the_fermi_level_per_eV_per_atom_of_its_element": {"Ca 3d": 0.24, "Au 5d": 0.064, "Zn 3d": 0.011, "Ge 4s": 0.019, "Ge 4p": 0.32}}, "structure": {"cell": {"a": 4.18, "c": 10.854}, "sites": [["Ca", "2g", 0, 0.5, 0.2508], ["Au", "1a", 0, 0, 0], ["Zn", "1c", 0.5, 0.5, 0.5], ["Zn", "1d", 0, 0, 0.5], ["Zn", "2g", 0, 0.5, 0.8601], ["Ge", "1b", 0.5, 0.5, 0], ["Ge", "2g", 0, 0.5, 0.6365]], "relaxed_in": "r²SCAN", "starting_structure": "a calculated one from the Alexandria database"}, "ground_state": {"method": "r²SCAN", "program": "our DFT code", "energy_above_hull_meV_per_atom": 26, "magnetic_order": "none"}, "notes_on_the_results": {"notes": ["Within 1.5 eV of the Fermi level the density of states, per eV and atom and averaged over about 0.1 eV, is highest (0.45) at the upper end of that range. Within 1.5 eV of the Fermi level it is lowest (0.13) at +0.90 eV."]}, "run_times": {"this_property": ["Our DFT code, r²SCAN single point with density of states, 2 runs (10 atoms, 324 k-points, 1,536-point k-mesh for the density of states): 30 to 32 s each on 16 vCPUs (AMD EPYC).", "Of these, the runs added for the analysis of the shells (methods run: r²SCAN) used 8.0 vCPU-minutes.", "Of these, the runs added for the analysis of the Fermi level (methods run: r²SCAN) used 8.5 vCPU-minutes.", "A calculation may also rest on runs that weren't added for it."]}}